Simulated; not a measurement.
{"formula": "BaTi2P2O", "space_group": "P4/mmm", "property": "a calculation that gave no result", "of": {"calculation": "magnetocrystalline anisotropy", "settings": {"functional": "r2SCAN", "self-consistent": false}}, "method": {"name": "magnetocrystalline anisotropy, for the crystal as relaxed in r²SCAN", "program": "dft"}, "caution": "The crystal's structure or ground state is in some doubt; see the notes after the results.", "structure": {"cell": {"a": 4.003, "c": 7.136}, "sites": [["Ba", "1a", 0, 0, 0], ["Ti", "2e", 0, 0.5, 0.5], ["P", "2h", 0.5, 0.5, 0.2645], ["O", "1b", 0, 0, 0.5]], "relaxed_in": "r²SCAN", "starting_structure": "a calculated one from the Alexandria database"}, "ground_state": {"method": "r²SCAN", "program": "dft", "energy_above_hull_meV_per_atom": 46, "magnetic_order": "antiferromagnetic"}, "notes_on_the_results": {"notes": ["The anisotropy is not settled, since the spins' response to spin–orbit coupling could not be solved.", "The remaining notes are on the crystal's structure and ground state.", "DFT often gives a metal weak moments that the real one lacks, so this one's may not be real.", "In its magnetic order, a distortion shifts atoms by up to 0.02 Å, which is averaged out in the structure that is given."]}, "run_times": {"this_calculation": ["r²SCAN single point with force-theorem magnetic anisotropy, stopped by an error (24 atoms, 5×5×5 k-mesh, spin-polarised): 59 s on 16 vCPUs (AMD EPYC)."]}}